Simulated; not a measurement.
{"formula": "Bi14O16(SeO4)5", "space_group": "C2", "property": "point defect", "of": {"defect": "interstitial H"}, "method": {"name": "r²SCAN supercell at one k-point, searched from several starting structures in PBEsol, corrected for its size, and set against HSE06's band edges", "program": "VASP 6.6.1, with our DFT code for the band edges and the permittivity, and pydefect 0.10.1 for the correction", "known_error": "This sort of defect wasn't checked systematically, but donors' levels deeper than 0.1 eV were 0.4 eV from measured ones on average, and anion vacancies' 0.6 eV; formation energies were 0.5 eV off for Schottky and Frenkel pairs, nearly all in halides, and a like calculation of neutral oxygen vacancies was 0.8 eV off."}, "notes": ["Charges from +1 to −1 were calculated, in a supercell of 110 atoms whose images lie 10.1 Å apart. There, at one mean-value k-point, away from Γ, VASP relaxed eleven defect structures with PBEsol, and then, with r²SCAN, the best at each charge that the defect held. A relaxation stops, often at its first step in the second functional, once it is predicted to gain under 4 meV more in the first or 8 meV in the second, and that gain is counted. One that runs out of steps may have up to 50 meV left. The size correction (after Kumagai and Oba) uses a static permittivity of 22 to 47 by axis.", "Only its likeliest places were calculated, so a lower one may have been missed. Only the nearest neighbours are listed, so longer bonds may be left out. In such a compound of Bi, HSE06's gap may be too wide as well as too narrow, and the levels' depths err with it. The edges' error also passes into the formation energies of charged states, and of those with a shallow or localised carrier.", "The remaining notes are on the crystal's structure and ground state.", "With spin–orbit coupling a gap in r²SCAN is usually too narrow, so it needn't be nearer the real one than the gap without."], "caution": "The crystal's structure or ground state is in some doubt; see the notes after the results.", "values": {"host_band_gap_eV": 3.86, "stable_charges": [1, -1], "transition_levels": [{"charges": "+1/-1", "above_valence_band_eV": 2.12, "below_conduction_band_eV": 1.74}], "formation_energy_with_fermi_level_at_valence_band_top_eV": {"+1": -1.16, "0": 1.36, "-1": 3.07}, "formation_energy_with_fermi_level_in_mid_gap_eV": 0.77, "growth_for_these_energies": {"chemical_potentials_from_elements_at_0_K_eV": {"H": -1.42}, "in_equilibrium_with": ["solid Bi₁₀O₁₂(SeO₄)₃ (structure by analogy)", "solid H₂O from the Materials Project", "solid Bi₂O₂(SeO₃) from the Materials Project"]}, "capture_of_a_carrier": {"charge_before": 0, "captures": "electron", "zero_phonon_line_eV": 2.15, "relaxation_energy_eV": 1.38, "mean_phonon_energy_meV": 54, "huang_rhys_factor": 25.4, "classical_barrier_to_nonradiative_capture_eV": 0.11, "emission_peak_if_radiative_eV": 0.77, "emission_width_at_300_K_eV": 0.73}}, "structure": {"cell": {"a": 35.095, "b": 5.72, "c": 8.316, "beta": 101.44}, "sites": [["Bi", "4c", 0.0262, 0.0028, 0.3217], ["Bi", "4c", 0.0513, 0.499, 0.6129], ["Bi", "4c", 0.1021, 0.4945, 0.2621], ["Bi", "4c", 0.1314, 0.9895, 0.5538], ["Bi", "4c", 0.1788, 0.0031, 0.2172], ["Bi", "4c", 0.2107, 0.5707, 0.5323], ["Bi", "4c", 0.2441, 0, 0.8178], ["Se", "2a", 0, 0.4949, 0], ["Se", "4c", 0.0796, 0.0038, 0.938], ["Se", "4c", 0.1682, 0.5238, 0.893], ["O", "2b", 0, 0.2317, 0.5], ["O", "2b", 0, 0.7249, 0.5], ["O", "4c", 0.0132, 0.3366, 0.8538], ["O", "4c", 0.0356, 0.6575, 0.1016], ["O", "4c", 0.0443, 0.8658, 0.8116], ["O", "4c", 0.0669, 0.1319, 0.0991], ["O", "4c", 0.0732, 0.2731, 0.4307], ["O", "4c", 0.0778, 0.7592, 0.4444], ["O", "4c", 0.0967, 0.1939, 0.823], ["O", "4c", 0.1139, 0.8183, 0.0203], ["O", "4c", 0.1344, 0.5819, 0.7304], ["O", "4c", 0.1479, 0.2227, 0.3695], ["O", "4c", 0.1519, 0.7395, 0.3828], ["O", "4c", 0.1575, 0.4089, 0.0602], ["O", "4c", 0.1938, 0.7643, 0.9525], ["O", "4c", 0.1997, 0.9244, 0.6181], ["O", "4c", 0.1992, 0.3426, 0.8296], ["O", "4c", 0.2295, 0.7376, 0.3308], ["O", "4c", 0.232, 0.2197, 0.3066]], "relaxed_in": "r²SCAN", "starting_structure": "a guess, made by putting other elements into another crystal's structure, and relaxing or resizing it with learned potentials"}, "ground_state": {"method": "r²SCAN", "program": "our DFT code", "energy_above_hull_meV_per_atom": 0, "magnetic_order": "none"}, "notes_on_the_results": {"notes": ["Aligned by the mean electrostatic potential, HSE06's valence-band top lies 0.54 eV below r²SCAN's, and its conduction-band bottom 0.29 eV above r²SCAN's, whose gap is 3.03 eV with the supercell's settings. These values leave out spin–orbit coupling, which narrows the ground state's gap by 0.38 eV. Unless it is said below, a deep level stays put while those edges move, so its depth changes by that edge's shift.", "The level (+1/−1) takes more than one electron at once (negative U), and there the charge 0 lies 0.41 eV higher.", "At a charge of +1, it has 1 O at 0.98 Å, and one O atom has moved 0.8 Å towards it. At a charge of −1, it has 1 O at 0.99 Å, and 3 O atoms have moved 0.9 Å off their sites.", "By these energies the crystal can't form from O₂ at 1000 K and 1 bar (−1.10 eV for O), so the growth that needs the least of that gas is taken, whether or not it is the best. From H₂ gas at 1000 K and 1 bar, whatever else that would form, H⁺ costs −1.87 eV with the Fermi level at the valence-band top.", "At a charge of 0 the defect can capture an electron from the conduction-band bottom, which frees 2.15 eV. The atoms then move, by 4.1 amu^½ Å in mass-weighted distance, and give 1.38 eV to phonons, so the emission peaks at 0.77 eV. Of that relaxation, 0.20 eV is the correction for the cell's size, mostly for the ions' polarisation beyond it. The motion and its forces are only those within the cell. By the forces that set off that motion, the phonons' mean energy is 54 meV, and so the Huang–Rhys factor is 25. That makes the band 0.64 eV wide at half its height in the cold, and 0.73 eV at 300 K. The two states' parabolas cross 0.11 eV up, which is the classical barrier to capture without light. Any error in HSE06's gap passes into these energies. This capture is at the level (0/−1), 1.71 eV above the valence-band top and 2.15 eV below the conduction-band bottom. That isn't among the levels above, since the state at a charge of 0 misses being stable by 0.41 eV where it comes nearest. In that state, with one unpaired electron and 86% of the atoms' spin on two O and one Se, it has 1 O at 0.99 Å, and 3 O atoms have moved 0.7 to 0.9 Å off their sites. Stiff modes rule the phonons' mean energy, so the Huang–Rhys factor is a lower bound. The electron is taken from its band's edge, though by this method it first traps itself in this crystal, by 1.32 eV, which would lower the zero-phonon line by as much. In our tests in GaN, this method's emission peaks were 0.15 to 0.9 eV too low.", "In r²SCAN the lowest state at a charge of −1 came from the proton's own structure, and lies 2.03 eV below the best from the other starting structures. From +1 to that state the H stays bonded to O, and one Se–O bond lengthens from 1.65 to 2.16 Å.", "H is bonded at −1 as it is at +1, so it isn't a hydride there, and the two electrons are on the host.", "Steam and hydrogen's other gaseous compounds are counted only as solids at 0 K, so in a crystal that hydrogen reduces easily the true formation energy is higher. With the Fermi level less than 1.16 eV above the valence-band top, or less than 0.79 eV below the conduction-band bottom, its energy is below zero, so it would form until it had pushed the Fermi level back.", "The remaining notes are on the crystal's structure and ground state.", "The ground state's band edges weren't searched for again with spin–orbit coupling, so its gap with that may be too wide.", "Without spin–orbit coupling, a wide gap in r²SCAN of an oxide of Bi is typically within about 10% of the measured edge of absorption."]}, "run_times": {"this_property": ["Our DFT code, r²SCAN single point (55 atoms, 60 k-points): 39 s on 16 vCPUs (AMD EPYC).", "Our DFT code, HSE06 single point with band energies (55 atoms, 15 k-points, bands at 3 k-points): 7.6 min on 32 vCPUs (AMD EPYC).", "Our DFT code, r²SCAN single point with band energies (55 atoms, 25 k-points, bands at 4 k-points): 28 s on 16 vCPUs (AMD EPYC).", "Our DFT code, r²SCAN DFPT Γ-point phonons, permittivity and Born charges with their ground state (55 atoms, 15 k-points, further k-points of its own for the field's response): 10 min on 16 vCPUs (AMD EPYC).", "Our DFT code, r²SCAN DFPT Γ-point phonons with their ground state (55 atoms, 60 k-points): 51 min on 16 vCPUs (AMD EPYC).", "pydefect, finite-size charge corrections, 14 runs: 2 to 3 s each on 4 vCPUs, summing to 34 s.", "Its runs, timed or not, include those on the perfect crystal, and any on an element, but not those behind its hull of competing phases."]}}